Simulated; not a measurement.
{"formula": "Sr2Pt4AlGe3", "space_group": "P-4m2", "property": "relaxed structure and formation energy", "method": {"name": "r²SCAN", "program": "our DFT code", "known_error": "On alloys and other crystals with few anions or none in our tests, it missed measured formation enthalpies by 0.05 eV per atom and volumes by 1.5% on average. Its competing phases and elements may have used any of our builds. Put on one zero, their energies agreed within 0.13 meV per atom in nine of ten, but about one magnetic run in fifty ended in another state."}, "notes": ["A learned potential took the relaxation's first steps, and DFT finished it. No distortion of lower symmetry was looked for, except any that an order of spins or orbitals brings, so the crystal may be unstable against one.", "The values with spin–orbit coupling rest on a further run, with no atom moved. All the others leave it out. In our tests on six compounds, our DFT code and VASP differed by 0.01 eV per atom on average in the coupling's effect on the formation energy.", "The hull is built from a list of measured and predicted phases of these elements, in the same method. Most of those were relaxed by a learned potential and then loosely by DFT, which in a few left the potential's cell as it was.", "In our tests the cohesive energies of 22 transition metals missed by 0.4 eV per atom on average, and a compound carries its elements' errors in proportion.", "The states at the Fermi level are averaged over about 0.1 eV.", "A label such as Pt1 counts that element's sites, in the structure's order.", "The formation energy is relative to fcc Sr (ferromagnetic in r²SCAN, unlike the real metal; the moments lower that metal by about 8 meV per Sr atom), fcc Pt, fcc Al and diamond Ge.", "Our list of phases has no other structure of this formula, so none was compared."], "values": {"formation_energy_eV_per_atom": -0.908, "energy_above_hull_meV_per_atom": 42, "cohesive_energy_eV_per_atom": 5.06, "band_gap_eV": 0.0, "states_at_fermi_level_per_eV_per_atom": 0.49, "unenhanced_sommerfeld_coefficient_mJ_per_K2_per_mol_of_atoms": 1.15, "density_g_per_cm3": 10.18, "volume_Å3_per_atom": 19.59, "magnetic_order": "none", "formation_energy_with_spin_orbit_eV_per_atom": -0.887, "band_gap_with_spin_orbit_eV": 0.0, "states_at_fermi_level_with_spin_orbit_per_eV_per_atom": 0.52, "dimensions_of_bonding": 3, "is_polar": false, "nearest_neighbours_Å": {"Pt–Ge": 2.53, "Pt–Al": 2.54, "Sr–Ge": 3.32}, "neighbours": {"Sr": "6 Ge (4 at 3.32 and 2 at 3.38 Å), 8 Pt (4 at 3.33 and 4 at 3.38 Å) and 2 Al at 3.38 Å [1 more Ge at 3.91 Å]", "Pt1 and Pt2": "4 Ge at 2.55 Å, 4 Pt at 3.08 Å and 4 Sr at 3.38 Å", "Pt3": "3 Ge (1 at 2.53 and 2 at 2.54 Å), 2 Al at 2.54 Å and 4 Sr at 3.33 Å", "Al": "4 Pt at 2.54 Å, 4 Ge at 3.08 Å and 4 Sr at 3.38 Å", "Ge1": "4 Pt at 2.54 Å, 4 Al at 3.08 Å and 4 Sr at 3.38 Å", "Ge2": "5 Pt (1 at 2.53 and 4 at 2.55 Å) and 4 Sr at 3.32 Å [1 more Sr at 3.91 Å]"}, "lowest_mixture_of_other_formulas": [{"formula": "SrPt2Ge2", "space_group": "P2_1/c", "share_of_atoms": 0.5, "formation_energy_eV_per_atom": -0.858, "structure_is_by_analogy": true}, {"formula": "SrPtGe", "space_group": "P2_13", "share_of_atoms": 0.3, "formation_energy_eV_per_atom": -0.996, "structure_is_from": "the Materials Project"}, {"formula": "PtAl", "space_group": "P2_13", "share_of_atoms": 0.2, "formation_energy_eV_per_atom": -1.11, "structure_is_from": "the Materials Project"}], "energy_above_that_mixture_meV_per_atom": 42}, "structure": {"cell": {"a": 4.349, "c": 10.359}, "sites": [["Sr", "2g", 0, 0.5, 0.2496], ["Pt", "1a", 0, 0, 0], ["Pt", "1b", 0.5, 0.5, 0], ["Pt", "2g", 0, 0.5, 0.6276], ["Al", "1c", 0.5, 0.5, 0.5], ["Ge", "1d", 0, 0, 0.5], ["Ge", "2g", 0, 0.5, 0.8722]], "relaxed_in": "r²SCAN", "before_relaxation": {"source": "a calculated one from the Alexandria database", "space_group": "P-4m2", "cell": {"a": 4.372, "c": 10.49}, "sites": [["Sr", "2g", 0, 0.5, 0.2498], ["Pt", "1a", 0, 0, 0], ["Pt", "1b", 0.5, 0.5, 0], ["Pt", "2g", 0, 0.5, 0.627], ["Al", "1c", 0.5, 0.5, 0.5], ["Ge", "1d", 0, 0, 0.5], ["Ge", "2g", 0, 0.5, 0.8707]]}}, "notes_on_the_results": {"notes": ["No lower state came from starting with parallel or opposed spins."]}, "run_times": {"relaxation_and_ground_state": ["The learned potential PET-MAD, first guess at the structure, which DFT may not use (10 atoms): 14 s on 4 vCPUs (AMD EPYC).", "Our DFT code, r²SCAN single point, 9 runs (10 atoms): from 13 s (196 k-points, light settings) to 34 s (432 k-points) on 4 vCPUs (AMD EPYC), summing to 3.2 min.", "Our DFT code, r²SCAN single point, 3 runs (20 atoms, spin-polarised, light settings): from 20 s (98 k-points) to 28 s (128 k-points) on 16 vCPUs (AMD EPYC), summing to 73 s.", "Our DFT code, r²SCAN relaxation (10 atoms, 196 k-points, 5 steps): 29 s on 4 vCPUs (AMD EPYC).", "Our DFT code, r²SCAN single point with band energies (10 atoms, 256 k-points, bands at 115 k-points): 15 s on 16 vCPUs (AMD EPYC).", "Our DFT code, r²SCAN single point with density of states (10 atoms, 147 k-points, 1,176-point k-mesh for the density of states): 14 s on 16 vCPUs (AMD EPYC).", "Our DFT code, r²SCAN+SOC single point with density of states (10 atoms, 147 k-points, 1,176-point k-mesh for the density of states): 48 s on 16 vCPUs (AMD EPYC).", "Together these used 56 vCPU-minutes."]}}